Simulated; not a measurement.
{"formula": "Sm2CoMnO6", "space_group": "P2_1/c", "property": "magnetic ground state among collinear orders", "method": {"name": "r²SCAN+U (U = 2.3 eV on Co and 1.7 eV on Mn)", "program": "our DFT code", "known_error": "On oxides and halides with a U in our tests, it told rightly whether a magnet has a net moment or is an antiferromagnet in 158 of 184, missed measured ordered moments by 0.3 μB on average, and gave an order to 10 of 11 that really have none. Its competing phases and elements may have used one too. Put on one zero, their energies agreed within 0.13 meV per atom in nine of ten, but about one magnetic run in fifty ended in another state."}, "notes": ["The moments are spins alone, and a site's is that within a sphere whose radius is about 0.4 of its atom's shortest bond.", "Sm is calculated as trivalent, with its 4f electrons held in the core, so their moment and levels are left out. Its PAW file is pslibrary's, regenerated with an added f projector that was set by agreement with VASP.", "Sm's empty 4f level may really lie below the conduction band, and narrow the gap.", "In our tests on oxides, the gap in r²SCAN with a U missed measured ones by 0.5 eV on average, and was about as often too wide as too narrow."], "caution": "Some of these results are doubtful; see the notes after them.", "values": {"magnetic_order_without_4f_moments": "ferromagnetic", "kind_of_order_is_decided_in_this_method": true, "net_moment_without_4f_moments_μB_per_formula_unit": 6.0, "magnetisation_without_4f_moments_T": 0.62, "site_moments_without_4f_moments_μB": {"Co": 2.53, "Mn": 2.75}, "list_of_orders": [{"order": "parallel spins", "energy_meV_per_magnetic_atom": 0}, {"order": "spins opposed in half of the Co–Mn pairs at 3.81 Å, none at 3.86 Å and none of the Co–Co pairs at 5.34 Å", "energy_meV_per_magnetic_atom": 8.5}, {"order": "spins opposed in all of the Co–Mn pairs at 3.81 Å, none at 3.86 Å and none of the Co–Co pairs at 5.34 Å", "energy_meV_per_magnetic_atom": 18.1}, {"order": "Co opposed to Mn (spins opposed in all of the Co–Mn pairs at 3.81 Å, all at 3.86 Å and none of the Co–Co pairs at 5.34 Å)", "energy_meV_per_magnetic_atom": 69}]}, "structure": {"cell": {"a": 5.343, "b": 5.582, "c": 9.304, "beta": 124.99}, "sites": [["Sm", "4e", 0.2339, 0.0622, 0.7495], ["Co", "2a", 0, 0, 0], ["Mn", "2d", 0.5, 0, 0.5], ["O", "4e", 0.1655, 0.1932, 0.4539], ["O", "4e", 0.2601, 0.7146, 0.4497], ["O", "4e", 0.3516, 0.0264, 0.2591]], "relaxed_in": "r²SCAN+U (U = 2.3 eV on Co and 1.7 eV on Mn)", "starting_structure": "a calculated one from the Materials Project"}, "ground_state": {"method": "r²SCAN+U", "program": "our DFT code", "energy_above_hull_meV_per_atom": 0}, "notes_on_the_results": {"notes": ["By their coarse meshes of k-points, the list's energies can be several meV off.", "The pairs that O bridges at over 140° are Co–O–Mn at 3.81 Å (150°) and 3.86 Å (149 to 150°).", "This is the lowest state found from 20 collinear starts. The list's distances and energies, per Co or Mn atom, are from rougher runs with fewer k-points, on the structure relaxed from parallel spins. With the two compared states relaxed and with the full k-points, the best other state of short period lies 16.5 meV per Co or Mn atom higher. An order that turns over less often, as with two layers up and two down, lies closer to parallel spins, at +7.5 meV per Co or Mn atom with the full k-points, but isn't counted as the best other state. The list leaves out further states, from +22 up.", "The electrons with a U may settle in several states, and this is the lowest that a search found in this cell."]}}